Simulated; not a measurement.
{"formula": "KScO2", "space_group": "R-3m", "property": "electric field gradients and quadrupole couplings", "method": {"name": "r²SCAN", "program": "dft", "known_error": "In our tests on 74 crystals, 83 quadrupole couplings of various elements lay typically 10% from the measured ones, and within 25% four times in five, though small ones can be far off."}, "notes": ["The gradients are for atoms at rest. Vzz is the tensor's principal value of largest size. A coupling is the size of eQVzz/h, for the isotope's tabulated quadrupole moment Q (Stone, IAEA, INDC(NDS)-0833, 2021).", "The remaining notes are on the crystal's structure and ground state.", "The gap in r²SCAN is typically 20 to 30% too narrow, by our tests."], "values": {"sites": {"K": {"Vzz_1e21_V_per_m2": -6.29, "asymmetry": 0.0, "isotope": "39K", "quadrupole_coupling_size_MHz": 9.17, "highest_NQR_line_MHz": 4.58}, "Sc": {"Vzz_1e21_V_per_m2": 3.08, "asymmetry": 0.0, "Vzz_axis": "along c", "isotope": "45Sc", "quadrupole_coupling_size_MHz": 16.4, "highest_NQR_line_MHz": 3.51}, "O": {"Vzz_1e21_V_per_m2": -0.132, "asymmetry": 0.0, "isotope": "17O", "quadrupole_coupling_size_MHz": 0.082, "highest_NQR_line_MHz": 0.025}}}, "structure": {"cell": {"a": 3.213, "c": 18.314}, "sites": [["K", "3a", 0, 0, 0], ["Sc", "3b", 0, 0, 0.5], ["O", "6c", 0, 0, 0.226]], "relaxed_in": "r²SCAN", "starting_structure": "a calculated one from the Materials Project"}, "ground_state": {"method": "r²SCAN", "program": "dft", "energy_above_hull_meV_per_atom": 0, "magnetic_order": "none"}, "run_times": {"this_property": ["r²SCAN single point with electric field gradients (4 atoms, 722 k-points): 5 s on 4 vCPUs (AMD EPYC)."]}}